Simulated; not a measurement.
{"formula": "CuInGeSe4", "space_group": "I-4", "property": "surface energy and band edges", "of": {"face": "(1 0 1)", "terminations": ["half a plane of Se, with Cu at 0.51 Å, Se at 0.99 Å and Ge at 1.77 Å beneath it as cut", "half a plane of Se, with Se at 1.36 Å and In at 2.02 Å beneath it as cut"]}, "method": {"name": "r²SCAN+rVV10 on a slab, with HSE06 for the band edges that are marked so", "program": "dft", "known_error": "We haven't tested such a face's values against measurement."}, "notes": ["The surface stress is rough: in our test on one face of a metal, it went from 0.8 to 1.9 N/m with the mesh and the thickness.", "The cut leaves half of one plane on each side, and a face that ends in a whole plane can have very different values.", "The cut breaks 4.3 Cu–Se (2.40 Å), 1.4 Ge–Se (2.38 Å) and 1.4 In–Se (2.60 Å) bonds per nm², for the two new faces together.", "The slab's two sides differ, so its energy and stress are their means, and any pair of numbers is in the order of the terminations.", "The slab is bare and stoichiometric. A learned potential (PET-OMat) chose its cut and starting positions, from which r²SCAN+rVV10 relaxed it, with its middle held. A reconstruction may have been missed.", "The remaining notes are on the crystal's structure and ground state.", "r²SCAN+rVV10 puts Cu's and Ag's filled d levels too high, so such a compound's gap is typically 0.6 to 1.1 eV too narrow, and can close."], "caution": "Some of these results are doubtful; see the notes after them.", "structure": {"cell": {"a": 5.744, "c": 10.655}, "sites": [["Cu", "2a", 0, 0, 0], ["In", "2b", 0, 0, 0.5], ["Ge", "2c", 0, 0.5, 0.25], ["Se", "8g", 0.2372, 0.232, 0.137]], "relaxed_in": "r²SCAN+rVV10", "starting_structure": "a calculated one from the Materials Project", "slab": {"atoms": 56, "thickness_A": 20.2, "surface_cell": {"a": 5.74, "b": 12.1, "gamma": 90.0}}}, "values": {"mean_surface_energy_J_per_m2": 0.69, "ionisation_energy_eV": null, "electron_affinity_eV": null, "mean_tensile_surface_stress_averaged_over_directions_N_per_m": 0.3, "outer_atoms_move_out_from_slab_middle_A": [{"Se": 0.11}, {"Se": -0.25}]}, "ground_state": {"method": "r²SCAN+rVV10", "program": "dft", "energy_above_hull_meV_per_atom": 0, "magnetic_order": "none"}, "notes_on_the_results": {"notes": ["Once relaxed, the slab seems to have an electric field inside, which tilts its levels from one face to the other. So its levels are unreliable, and aren't given as values.", "Relaxing moves Cu atoms by up to 1.0 Å, so the values are of a face that has rearranged, and may no longer end as it was cut.", "The slab has no gap, because its faces have states of their own or charge passes between them. Moments or a larger reconstruction could open a gap and lower the energy.", "Another cut of this face, which the learned potential puts about as low or lower, wasn't calculated to the end or failed a check."]}, "run_times": {"this_property": ["The learned potential PET-OMat, first guess at the structure, which DFT may not use (7 atoms): 10 s on 4 vCPUs (AMD EPYC).", "The learned potential PET-OMat, screening and relaxations of candidate slabs, 3 runs (at most 128 atoms): from 49 s (1 face) to 5.8 min (13 faces) on 16 vCPUs (AMD EPYC), summing to 8.1 min.", "r²SCAN+rVV10 relaxation in a fixed cell, 9 runs (cell with vacuum): from 21 s (21 atoms, 9 k-points, 5 steps) to 5.3 min (56 atoms, 21 k-points, 7 steps) on 16 vCPUs (AMD EPYC), summing to 15 min.", "r²SCAN+rVV10 single point, 22 runs: from 17 s (28 atoms, 16 k-points, cell with vacuum) to 5.0 min (56 atoms, 50 k-points, cell with vacuum) on 16 vCPUs (AMD EPYC), summing to 29 min.", "r²SCAN+rVV10 single point, 7 runs: from 15 s (7 atoms, 60 k-points) to 47 s (28 atoms, 6 k-points, cell with vacuum) on 4 vCPUs (AMD EPYC), summing to 3.0 min.", "r²SCAN+rVV10 single point with band energies, 3 runs (cell with vacuum): from 71 s (28 atoms, 16 k-points, bands at 38 k-points) to 2.4 min (56 atoms, 8 k-points, bands at 22 k-points) on 16 vCPUs (AMD EPYC), summing to 4.9 min.", "r²SCAN+rVV10 single point with band energies, 2 runs (7 atoms, bands at 1 k-point): 10 s (4×4×4 k-mesh) and 11 s (5×5×5 k-mesh) on 4 vCPUs (AMD EPYC).", "HSE06 single point with band energies (7 atoms, 5×5×5 k-mesh, bands at 2 k-points): 23 s on 16 vCPUs (AMD EPYC).", "HSE06 single point, 4 runs (cell with vacuum): from 53 s (21 atoms, 9 k-points) to 9.2 min (42 atoms, 8 k-points) on 16 vCPUs (AMD EPYC), summing to 15 min.", "Together these used 19 vCPU-hours.", "These runs were for 5 cuts of its faces together."]}}